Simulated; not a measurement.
{"formula": "BaSi2O5", "space_group": "Pnma", "property": "the electronic and static permittivities, Born charges and optical vibrations at Γ", "method": {"name": "the dielectric response, starting from the crystal as relaxed in LDA", "program": "our DFT code", "run_in": "LDA", "as_run": ["Our DFT code calculated the response to a field and the vibrations at Γ by perturbation theory in LDA, for the relaxed crystal."], "by_quantity": ["birefringence: LDA, of the electrons alone, at long wavelengths; in size", "refractive index: LDA, of the electrons alone, at long wavelengths"], "in_general": "Perturbation theory gives the electronic permittivity and, except in most magnets, the Born charges. Where it can't take the ground state's functional, another stands in. Harmonic vibrations give the ions' part. Against measurements, r²SCAN's electronic permittivity was typically 5% off (HSE06's 2%), at worst 31% high or 66% low, and the top frequency 3%. Across 120 crystals, r²SCAN's static permittivity was typically 4% off below 20, and 21% above. Our DFT code gives the electrons' response and force constants. A repeat uses VASP. Our own scripts take slopes where runs give only forces or Berry phases, impose symmetry and sum rules, find the modes, and apply Gonze and Lee's formulas."}, "notes": ["Our DFT code calculated the response to a field and the vibrations at Γ by perturbation theory in LDA, for the relaxed crystal."], "values": {"electronic_permittivity": 2.84, "static_permittivity": 7.8, "refractive_index": 1.686, "birefringence": 0.034, "lowest_optical_vibration_at_Γ_in_cm⁻¹": 55, "highest_vibration_at_Γ_without_the_longitudinal_shift_in_cm⁻¹": 1169, "highest_vibration_at_Γ_with_the_longitudinal_shift_in_cm⁻¹": 1169}, "structure": {"cell": {"a": 13.305, "b": 7.592, "c": 4.553}, "sites": [["Ba", "4c", 0.0427, 0.25, 0.2146], ["Si", "8d", 0.1817, 0.5469, 0.632], ["O", "4c", 0.3427, 0.25, 0.0361], ["O", "8d", 0.084, 0.0408, 0.7615], ["O", "8d", 0.2176, 0.0572, 0.3364]], "relaxed_in": "LDA", "starting_structure": "a measured one from the Crystallography Open Database"}, "notes_on_the_results": {"notes": ["Electronic permittivity ε∞, with the ions held: 2.89 along a, 2.86 along b and 2.78 along c, with a mean of 2.84. Well below the gap and above the vibrations, the mean gives a refractive index of 1.686, and the birefringence is 0.034.", "Born charges in e, as means over directions: Ba +2.67, Si +3.12, O1 −1.80 (principal values −2.92, −1.40 and −1.08), O2 −1.76 (principal values −2.12, −1.68 and −1.48), O3 −1.79 (principal values −2.77, −1.57 and −1.02).", "Static permittivity, with the ions free and the cell held: 6.60 along a, 8.41 along b and 8.49 along c, with a mean of 7.83. Of the 4.99 that the ions add to the mean, 1.10 comes from the vibration at 99 cm⁻¹ (kinetic energy 51% Ba, 29% O and 20% Si), 1.08 from that at 117 cm⁻¹ (48% Ba, 32% O and 20% Si) and 0.51 from that at 147 cm⁻¹ (57% O, 32% Ba and 11% Si). The polar vibrations' mean frequency, weighted by what each adds and taken over inverse squares, is 142 cm⁻¹.", "Optical vibrations at Γ, without the longitudinal shift, run from 55 to 1169 cm⁻¹, and number 93. The lowest one's kinetic energy is 71% O and 26% Si, and the highest one's 61% O and 39% Si. With the field that a long polar wave brings, the highest frequency in any direction is 1169 cm⁻¹."]}, "run_times": {"this_calculation": ["Our DFT code, LDA DFPT Γ-point phonons, permittivity and Born charges with their ground state (32 atoms, 24 k-points, further k-points of its own for the field's response): 1.8 min on 16 vCPUs (Intel Xeon)."]}}